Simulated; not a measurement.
{"formula": "Cr6CN3", "space_group": "P1", "property": "magnetic ground state among collinear orders", "method": {"name": "r²SCAN", "program": "dft", "known_error": "On metals of V to Ni other than oxides and halides in our tests, it told rightly whether a magnet has a net moment or is an antiferromagnet in 82 of 96, made strong magnets' net moments 14% too large on average, and gave moments to 13 of 22 that have no magnetic order. Its competing phases and elements may have used any of our builds. Put on one zero, their energies agreed within 0.13 meV per atom in nine of ten, but about one magnetic run in fifty ended in another state."}, "notes": ["The moments are spins alone, and a site's is that within a sphere whose radius is about 0.4 of its atom's shortest bond.", "A label such as Cr3 counts that element's sites, in the structure's order.", "Plain r²SCAN's moments in the antiferromagnetic metals that we tested were about right where the measured ones are large, but 1 to 2 μB too high where those are about 2 μB or less. Plain r²SCAN also gives moments, small or large, to many metals that have no magnetic order.", "r²SCAN puts the magnetic metals Cr, Fe and Co too low in energy beside many of their compounds, so this crystal's energy above the hull may be too high."], "caution": "Some of these results are doubtful; see the notes after them.", "values": {"magnetic_order": "antiferromagnetic", "kind_of_order_is_decided_in_this_method": true, "net_moment_μB_per_formula_unit": 0.0, "site_moments_μB": {"Cr3": [2.01, -2.01], "Cr4": [2.3, -2.3], "Cr2": [2.11, -2.11], "Cr1": [2.16, -2.16], "Cr6": [1.93, -1.93], "Cr5": [2.19, -2.19], "C": [0.04, -0.04], "N3": [0.04, -0.04], "N2": [0.08, -0.08]}, "list_of_orders": [{"order": "the ground state's order (spins opposed in all of the Cr1–Cr2 pairs at 2.35 Å, all of the Cr5–Cr6 pairs at 2.41 Å, all of the Cr4–Cr5 pairs at 2.58 Å, all of the Cr2–Cr6 pairs at 2.66 Å, all of the Cr1–Cr5 pairs at 2.90 Å, none of the Cr2–Cr5 pairs at 4.05 Å, all at 4.08 Å, all of the Cr4–Cr6 pairs at 4.18 Å and all at 4.20 Å)", "energy_meV_per_magnetic_atom": -146}, {"order": "spins opposed in all of the Cr1–Cr2 pairs at 2.35 Å, all of the Cr5–Cr6 pairs at 2.41 Å, all of the Cr4–Cr5 pairs at 2.58 Å, all of the Cr2–Cr6 pairs at 2.66 Å, none of the Cr1–Cr5 pairs at 2.90 Å, none of the Cr2–Cr5 pairs at 4.05 Å, all at 4.08 Å, all of the Cr4–Cr6 pairs at 4.18 Å and all at 4.20 Å", "energy_meV_per_magnetic_atom": -134}, {"order": "spins opposed in all of the Cr1–Cr2 pairs at 2.35 Å, none of the Cr5–Cr6 pairs at 2.41 Å, all of the Cr4–Cr5 pairs at 2.58 Å, none of the Cr2–Cr6 pairs at 2.66 Å, none of the Cr1–Cr5 pairs at 2.90 Å, none of the Cr2–Cr5 pairs at 4.05 Å, all at 4.08 Å, none of the Cr4–Cr6 pairs at 4.18 Å and none at 4.20 Å", "energy_meV_per_magnetic_atom": -84}, {"order": "spins opposed in all of the Cr1–Cr2 pairs at 2.35 Å, all of the Cr5–Cr6 pairs at 2.41 Å, all of the Cr4–Cr5 pairs at 2.58 Å, none of the Cr2–Cr6 pairs at 2.66 Å, none of the Cr1–Cr5 pairs at 2.90 Å, all of the Cr2–Cr5 pairs at 4.05 Å, all at 4.08 Å, none of the Cr4–Cr6 pairs at 4.18 Å and none at 4.20 Å", "energy_meV_per_magnetic_atom": 0}, {"order": "spins opposed in all of the Cr1–Cr2 pairs at 2.35 Å, all of the Cr5–Cr6 pairs at 2.41 Å, none of the Cr4–Cr5 pairs at 2.58 Å, all of the Cr2–Cr6 pairs at 2.66 Å, all of the Cr1–Cr5 pairs at 2.90 Å, none of the Cr2–Cr5 pairs at 4.05 Å, none at 4.08 Å, all of the Cr4–Cr6 pairs at 4.18 Å and all at 4.20 Å", "energy_meV_per_magnetic_atom": 6.5}]}, "structure": {"cell": {"a": 2.815, "b": 4.918, "c": 7.397, "alpha": 83.66, "beta": 89.58, "gamma": 73.86}, "sites": [["Cr", "1a", 0, 0, 0], ["Cr", "1a", 0.0015, 0.0018, 0.3169], ["Cr", "1a", 0.2751, 0.4581, 0.1295], ["Cr", "1a", 0.4813, 0.0769, 0.6529], ["Cr", "1a", 0.7291, 0.5435, 0.7756], ["Cr", "1a", 0.7542, 0.5366, 0.4502], ["C", "1a", 0.6155, 0.7579, 0.1824], ["N", "1a", 0.1128, 0.7743, 0.5942], ["N", "1a", 0.3603, 0.2793, 0.8913], ["N", "1a", 0.3679, 0.2677, 0.3917]], "relaxed_in": "r²SCAN", "starting_structure": "a calculated one, made by putting other elements into a structure from the Materials Project or the Crystallography Open Database and relaxing it with the learned potential PET-OMat"}, "ground_state": {"method": "r²SCAN", "program": "dft", "energy_above_hull_meV_per_atom": 172}, "notes_on_the_results": {"notes": ["By their coarse meshes of k-points, the list's energies can be several meV off.", "The crystal's relaxation began in space group Amm2 with 10 atoms in the primitive cell, and didn't keep that symmetry.", "Spins are opposed in all of the Cr1–Cr2 pairs at 2.35 Å and in all of the Cr5–Cr6 pairs at 2.41 Å. The pairs that N bridges at over 140° are Cr–N–Cr at 3.95 to 4.14 Å (176 to 178°), all parallel; and Cr–N–Cr at 4.18 Å (162°) and 4.20 Å (162°), all opposed.", "This is the lowest state found from 72 collinear starts. The list's distances and energies, per Cr, are from rougher runs with fewer k-points, on one structure close to the final one. With the two compared states relaxed and with the full k-points, this state lies 159 meV per Cr below the state that parallel spins led to. Some spins of a parallel start turned over by themselves, so there is no relaxed parallel state to compare with. The list leaves out further states, from −39 up."]}}